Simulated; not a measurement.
{"formula": "AgBr", "space_group": "Fm-3m", "property": "the optical frequencies, with the atoms that move in each", "method": {"name": "lattice dynamics at Γ, starting from the crystal as relaxed in vdW-DF3-opt2", "program": "VASP 6.6.1", "run_in": "vdW-DF3-opt2", "as_run": ["VASP calculated the vibrations at Γ from displacements in vdW-DF3-opt2, for the relaxed crystal."], "in_general": "The harmonic frequencies at the zone centre of the primitive cell are calculated in the ground state's own method and magnetic order, for a metal or an insulator. They leave out the longitudinal shift, anharmonicity and the rest of the zone, so they can't show that a crystal is stable. Against 15 or more crystals' measurements, r²SCAN's and HSE06's highest frequency was typically 2 or 3% off, more if soft. Our DFT code gives the force constants, or VASP the forces on displaced atoms, from which our own scripts take them. The scripts impose the crystal's symmetry and the acoustic sum rule, and find the modes."}, "notes": ["VASP calculated the vibrations at Γ from displacements in vdW-DF3-opt2, for the relaxed crystal."], "values": {"lowest_optical_vibration_at_Γ_in_cm⁻¹": 87, "highest_vibration_at_Γ_without_the_longitudinal_shift_in_cm⁻¹": 87}, "structure": {"cell": {"a": 5.743}, "sites": [["Ag", "4a", 0, 0, 0], ["Br", "4b", 0.5, 0.5, 0.5]], "relaxed_in": "vdW-DF3-opt2", "starting_structure": "a measured one from the Crystallography Open Database"}, "notes_on_the_results": {"notes": ["Optical vibrations at Γ in cm⁻¹: 87 (×3). Its kinetic energy is 57% Br and 43% Ag. In a polar crystal these are the transverse frequencies.", "Each element's frequency in cm⁻¹, if one of its atoms moved in every primitive cell, all in step, with the other atoms held, as a root mean square over sites and directions: Ag 57 and Br 66. The root mean square of all the frequencies at Γ, with the three acoustic ones as zero, is 62 cm⁻¹."]}, "run_times": {"this_calculation": ["VASP, vdW-DF3-opt2 forces in one displaced cell for Γ phonons, 2 runs (2 atoms, 7×7×7 k-mesh): 24 to 25 s each on 16 vCPUs."]}}